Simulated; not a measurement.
{"formula": "Ba2Y2O5", "space_group": "C2/m", "property": "doping limits", "method": {"name": "r²SCAN supercells of the charged native defects, at one k-point, relaxed in VASP, given their energies by single points in our DFT code, corrected for their size, and set against HSE06's band edges", "program": "VASP 6.6.1 for the supercells' structures, with our DFT code for their energies, our DFT code for the band edges and the permittivity, and pydefect 0.10.1 for the correction", "known_error": "Where two crystals' limits differed by 0.75 eV or more, the one with the lower value had reached the higher measured carrier density in 26 of 26 p-type pairs, mostly against three oxides, and 36 of 47 n-type ones, and in wide gaps the limits can be too hopeful by 0.7 eV or more. Those tests had VASP's energies for the supercells, and not our DFT code's. The cells weren't relaxed again in our DFT code, which would usually change the energies only slightly."}, "notes": ["The limits are from vacancies of Ba, Y and O; interstitial Ba, Y and O; the antisites O on Ba, O on Y, Ba on O, Y on O, Y on Ba and Ba on Y. Net charges are in brackets, with any spin. With its electrons paired, each is taken at its usual charges, or, if it has none, at growing charges of both signs, up to one that is too great for it, and beyond 4 only as far as its ions' full charges lead. Unpaired electrons are tried where one of those states has a level for them. A listed state needn't be the defect's stable one anywhere in the gap, and at a high charge may include carriers that the host traps beside it. The supercell has 72 atoms, and its images lie 11.1 Å apart. There, at one mean-value k-point, away from Γ, VASP relaxed 88 defect structures with PBEsol, and then, with r²SCAN, each defect's best at each charge that it held. A relaxation stops, often at its first step in the second functional, once it is predicted to gain under 4 meV more in the first or 8 meV in the second, and that gain is counted. One that runs out of steps may have up to 50 meV left. The size correction (after Kumagai and Oba) uses a static permittivity of 13.9 to 19.9 by axis.", "A limit is the Fermi level at which the first of these native defects costs nothing, and says nothing of whether a dopant dissolves or is shallow.", "The remaining notes are on the crystal's structure and ground state.", "The gap in r²SCAN is typically 20 to 30% too narrow, by our tests."], "caution": "Some of these results are doubtful; see the notes after them.", "structure": {"cell": {"a": 12.346, "b": 4.299, "c": 7.082, "beta": 123.71}, "sites": [["Ba", "4i", 0.3702, 0, 0.0214], ["Y", "4i", 0.1125, 0, 0.4132], ["O", "2a", 0, 0, 0], ["O", "4i", 0.1133, 0, 0.7265], ["O", "4i", 0.3442, 0, 0.6188]], "relaxed_in": "r²SCAN", "starting_structure": "a calculated one from the Alexandria database"}, "values": {"host_band_gap_eV": 4.35, "p_type_limit_above_valence_band_eV": 0.69, "n_type_limit_below_conduction_band_eV": null, "growth_for_these_limits": "the best for each doping", "are_only_lower_bounds": true}, "ground_state": {"method": "r²SCAN", "program": "our DFT code", "energy_above_hull_meV_per_atom": 56, "magnetic_order": "none"}, "notes_on_the_results": {"notes": ["Aligned by the mean electrostatic potential, HSE06's valence-band top lies 0.74 eV below r²SCAN's, and its conduction-band bottom 0.34 eV above r²SCAN's, whose gap is 3.28 eV with the supercell's settings. The chemical potentials are bounded by the crystal's competing phases, calculated in our DFT code with r²SCAN at 0 K, and by O₂ at 1000 K and 1 bar, with free energies from CODATA and the NIST-JANAF tables. Any lower form of its own formula is ignored. These energies put the crystal 56 meV per atom above its competing phases of other formulas, so it is taken as level with them, which narrows the chemical potentials' range or fixes them. No growth is in equilibrium with so unstable a crystal. Its own atoms' chemical potentials are on average 0.06 eV higher than those that are used, and one element's may be many times that, which could shift a limit either way.", "The formation energies and limits are from single points in our DFT code with r²SCAN, at the same k-point, on the structures that VASP relaxed in that functional. The elements' energies are our DFT code's too, as the chemical potentials are. The structures, the spins and the orbitals that decide which states count are VASP's. So are r²SCAN's own gap and band edges above.", "p-type limit: 0.69 eV, counted from the valence-band top into the gap. With the Fermi level there, the O vacancy (2+) costs nothing. This is with chemical potentials, counted from the elements at 0 K, of −4.42 eV for Ba, −8.14 eV for Y and −1.10 eV for O, in equilibrium with O₂ gas at 1000 K and 1 bar, solid BaO from the Materials Project and solid BaY₂O₄ from the Materials Project.", "In that growth, with the Fermi level at the valence-band top, the formation energies, in the order in which the donors would pin it, are −1.37 eV for the O vacancy (2+), −0.57 eV for Y on Ba (+), −0.40 eV for Y on O (5+), 0.75 eV for Ba on O (4+), 1.71 eV for Y on O (4+, spin 1/2), 3.25 eV for Ba on O (3+, spin 1/2), 1.48 eV for the O vacancy (+, spin 1/2), 4.83 eV for Y on O (3+), 6.93 eV for Ba on O (2+), 10.02 eV for Y on O (2+, spin 3/2), 5.26 eV for interstitial Ba (+, spin 1/2) and 14.43 eV for Y on O (+, spin 1). The energy of interstitial Ba (2+) isn't given, since its structure may not be the lowest. The energy of interstitial Y (3+) isn't given, since its structure may not be the lowest. Around the O vacancy (2+), its 2 nearest Y (at first 2.45 Å away) move about 0.25 Å outwards, its 4 nearest Ba (at first 2.73 Å away) move about 0.15 Å outwards, and its 2 nearest O (at first 2.95 Å away) move about 0.2 Å inwards.", "n-type limit: not settled, since the atoms didn't settle around one form of O on Y (5−), which might pin first. The structures that did settle put it at −0.02 eV or more, counted from the conduction-band bottom into the gap. Only with the Fermi level at that value would Ba on Y (−) cost nothing. This is with chemical potentials, counted from the elements at 0 K, of −0.06 eV for Ba, −1.60 eV for Y and −5.46 eV for O, in equilibrium with solid BaO from the Materials Project, solid BaY₂O₄ from the Materials Project and solid Ba₂O from our own calculations. The limit depends on how stable solid Ba₂O really is, for which only a predicted structure was used.", "In that growth, with the Fermi level at the conduction-band bottom, the formation energies, in the order in which the acceptors would pin it, are 0.02 eV for Ba on Y (−), 0.08 eV for the Ba vacancy (2−), 1.88 eV for O on Y (5−), 1.58 eV for the Y vacancy (3−), 2.13 eV for O on Ba (4−), 3.81 eV for O on Y (4−, spin 1/2), 4.39 eV for O on Ba (3−, spin 1/2), 4.12 eV for the Y vacancy (2−, spin 1/2), 6.77 eV for O on Y (3−), 5.63 eV for O on Ba (2−), 9.31 eV for Y on O (3−), 6.40 eV for Ba on O (2−), 3.20 eV for interstitial O (−, spin 1/2), 9.21 eV for O on Y (2−, spin 1/2), 8.45 eV for Y on O (−) and 12.76 eV for O on Y (−). The energy of interstitial O (2−) isn't given, since its structure may not be the lowest. Where a defect costs more at a greater charge, by these energies it never takes that charge with the Fermi level in the gap. Ba on Y (−) has 6 O at 2.50 to 2.69 Å, where Y had 6 O at 2.21 to 2.45 Å.", "HSE06 often falls short in a gap this wide. DD-RSH-CAM, a hybrid whose exact exchange follows the crystal's screening in r²SCAN, puts the band edges 5.7 eV apart, by our DFT code and without spin–orbit coupling. In oxides that is often 0.5 eV or more too wide. With its edges in place of HSE06's, the same defects would give a p-type limit of 1.62 eV. In our tests on four oxides and nitrides, published n-type limits lay within about 0.2 eV of DD-RSH-CAM's, and three p-type ones between the two hybrids'.", "O on Ba (2+), O on Ba (+), O on Y (+), the Ba vacancy (−) and O on Ba (−) are left out, since each doesn't hold that charge here, and takes electrons from the valence band or from distant atoms. Ba on O (4−), Ba on O (−) and Ba on O (3−) are left out, since each doesn't hold that charge here, and gives electrons to the conduction band or to distant atoms. Y on O (2−) is left out, since it gave no energy, so a limit may in truth lie deeper in the gap. Whether a defect holds a charge was tested only in PBEsol or r²SCAN, so a state that is left out might be held with the Fermi level between r²SCAN's band edge and HSE06's. The p-type limit lies beyond r²SCAN's own band edge, so such a state could pin the Fermi level sooner. One of the runs for each of O on Ba (4−) and O on Y (2−, spin 1/2) gave no usable energy, so a cheaper form may have been missed. A hole or an electron in a wide orbital that is made of a band's own states is taken to move with that band's edge from r²SCAN to HSE06. The formation energies above include that change, which is 0.34 eV for interstitial Ba (+, spin 1/2), 0.67 eV for Y on O (+, spin 1) and 0.67 eV for Y on O (−).", "The remaining notes are on the crystal's structure and ground state.", "Another structure of this formula, one built by analogy in space group Pbam, lies 5 meV per atom below the crystal."]}, "run_times": {"this_property": ["Our DFT code, r²SCAN single point, 33 runs: from 7 s (9 atoms, 72 k-points) to 2.4 min (72 atoms, 1 k-point, spin-polarised, charged cell) on 4 vCPUs (Intel Xeon), summing to 42 min.", "Our DFT code, HSE06 single point with band energies (9 atoms, 36 k-points, bands at 3 k-points): 29 s on 16 vCPUs (AMD EPYC).", "Our DFT code, r²SCAN single point with band energies (9 atoms, 135 k-points, bands at 4 k-points): 6 s on 4 vCPUs (AMD EPYC 9R45).", "Our DFT code, r²SCAN DFPT Γ-point phonons, permittivity and Born charges with their ground state (9 atoms, 72 k-points, further k-points of its own for the field's response): 19 s on 16 vCPUs (AMD EPYC).", "pydefect, finite-size charge corrections, 118 runs: 2 to 3 s each on 4 vCPUs, summing to 4.2 min.", "Our DFT code, r²SCAN DFPT permittivity and Born charges with their ground state (9 atoms, 72 k-points, further k-points of its own for the field's response): 11 s on 16 vCPUs (AMD EPYC).", "Our DFT code, RPA@r²SCAN dielectric matrix at one q-point with its ground state (9 atoms, 4 k-points, 652 empty bands, 150 eV screening cutoff): 9 s on 16 vCPUs (AMD EPYC).", "Our DFT code, DD-RSH-CAM single point (9 atoms, 36 k-points): 30 s on 16 vCPUs (AMD EPYC).", "Our DFT code, DD-RSH-CAM's screened stand-in single point with band energies (9 atoms, 36 k-points, bands at 3 k-points): 23 s on 16 vCPUs (AMD EPYC).", "Its runs, timed or not, include those on the perfect crystal, and any on an element, but not those behind its hull of competing phases."]}}